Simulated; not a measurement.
{"formula": "MnF2", "space_group": "P4_2/mnm", "property": "an insulator's onset of absorption, refractive index and limiting solar efficiency", "method": {"name": "an absorption spectrum, starting from the crystal as relaxed in r²SCAN+U (U = 1.7 eV on Mn)", "program": "Our DFT code; VASP 6.6.1", "settings": {"gap": "G0W0", "wavelength": 589, "thickness": 500}, "run_in": "r²SCAN+U", "by_quantity": ["optical gap: r²SCAN+U with independent particles and G₀W₀'s gap, where absorption reaches 1 per μm", "band gap: G₀W₀ from r²SCAN; by VASP", "birefringence: r²SCAN+U with independent particles and G₀W₀'s gap, at 589 nm; in size", "birefringence: r²SCAN+U with independent particles and G₀W₀'s gap, at long wavelengths; in size", "electronic permittivity: r²SCAN+U with independent particles and G₀W₀'s gap; a mean over directions", "refractive index: r²SCAN+U with independent particles and G₀W₀'s gap, at 589 nm; a mean over directions", "refractive index: r²SCAN+U with independent particles and G₀W₀'s gap, at long wavelengths; a mean over directions"], "in_general": "Direct transitions are summed as independent particles, usually on r²SCAN's bands, and all are moved by one shift, to the chosen method's least direct gap. Excitons, local fields, phonons and spin–orbit coupling are left out. Abbe numbers are typically a quarter too high, and absorption near the edge is often only half the measured. Our DFT code gives the shifted dielectric function and the gap's transitions, from few k-points, since it interpolates by k·p theory. Our own scripts work out the absorption, indices, Kane energy and a film's limiting efficiency under NREL's ASTM G173 spectrum.", "caveats": ["A shift to G₀W₀'s gap, with no excitons to draw the absorption back down, tends to make the index and its dispersion too low, most where the gap is wide."]}, "notes": ["In a magnet one shift for all transitions is crude, and those within an ion's own shell, which colour many such crystals, are missing.", "A shift to G₀W₀'s gap, with no excitons to draw the absorption back down, tends to make the index and its dispersion too low, most where the gap is wide. Our tests of the index and the Abbe number were with HSE06's gap."], "values": {"photon_energy_at_which_absorption_reaches_1_per_μm_in_eV": "6.8 (0.73 eV above the gap)", "height_of_the_onset_of_absorption_above_the_band_gap_in_eV": 0.73, "Kane_energy_of_the_transition_across_the_least_direct_gap_in_eV": 0.0, "spread_of_the_onset_of_absorption_between_polarisations_in_eV": 0.12, "absorption_coefficient_at_589_nm_in_per_μm": 0, "limiting_solar_efficiency_of_a_film_500_nm_thick_in_%": 0, "refractive_index_at_589_nm": 1.47, "refractive_index_at_589_nm_if_that_lies_below_the_direct_gap": 1.47, "long-wave_refractive_index_by_independent_particles": 1.47, "electronic_permittivity_by_independent_particles": 2.15, "birefringence_at_589_nm": 0.02, "birefringence_at_589_nm_if_that_lies_below_the_direct_gap": 0.02, "long-wave_birefringence_by_independent_particles": 0.02, "Abbe_number": 87.8, "band_gap_by_G₀W₀_to_which_the_spectrum_is_moved_in_eV": "6.07 (by VASP)"}, "structure": {"cell": {"a": 4.887, "c": 3.319}, "sites": [["Mn", "2a", 0, 0, 0], ["F", "4f", 0.3051, 0.3051, 0]], "relaxed_in": "r²SCAN+U (U = 1.7 eV on Mn)", "starting_structure": "a measured one from the Crystallography Open Database"}, "notes_on_the_results": {"notes": ["Optical spectrum by independent particles, in our DFT code with r²SCAN+U, without excitons, local fields, phonons or spin–orbit coupling. Every transition is moved up by 2.41 eV, which makes the least direct gap the same as in VASP's G₀W₀ from r²SCAN, 6.10 eV. The band gap in VASP's G₀W₀ from r²SCAN is 6.07 eV, and without phonons nothing is absorbed between the two.", "The transition across r²SCAN+U's least direct gap, at Γ, is forbidden or nearly so: its Kane energy 2|p|²/m is under 0.01 eV. No transition at that point up to 3.0 eV higher has a mean Kane energy of 1 eV.", "Averaged over polarisations, absorption reaches 1 per μm (10⁴ cm⁻¹) at 6.80 eV, which is 0.73 eV above the band gap of 6.07 eV, and 10 per μm at 8.14 eV. At 589 nm (2.10 eV) there is none. Direct absorption that is under 1 per μm, but can still matter in a thick piece, begins at the least direct gap of 6.10 eV.", "Some polarisation reaches 1 per μm at 6.73 eV, and at 6.84 eV all of them do, a spread of 0.12 eV. By axis, it is first reached at 6.84 eV across c and 6.73 eV along c.", "Up to 13 eV, the mean ε₂ has peaks of 0.71 at 8.4 eV, 1.2 at 9.7 eV, 2.1 at 11.7 eV and 2.0 at 12.4 eV.", "With the ions held, the mean permittivity is 2.15 in the static limit, for a long-wave index of 1.47 and a birefringence of 0.020. At 589 nm the mean refractive index is 1.47 (1.47 across c and 1.49 along c), with a birefringence of 0.020. The mean index rises by 0.0054 from 656 to 486 nm, for an Abbe number of 87.8.", "So wide a gap takes little sunlight: a film 500 nm thick would have a limiting efficiency of 0.0%."]}, "run_times": {"this_calculation": ["Our DFT code, r²SCAN+U single point with band energies (6 atoms, 448 k-points, bands at 3 k-points, spin-polarised): 46 s on 4 vCPUs (Intel Xeon).", "Our DFT code, r²SCAN+U single point with independent-particle optics, 2 runs (6 atoms, 448 k-points, spin-polarised): 36 s (1 k-point for the optics, 21 empty bands) and 2.9 min (29 empty bands) on 4 vCPUs."]}}